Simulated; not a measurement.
{"material": "amorphous N₂₇Si₂₇C₂₆H₂₀ at 2.617 g/cm³", "family": "covalent amorphous films", "design": {"base": "Si", "second": "H", "second_percent": 20, "third": "N", "third_percent": 27, "fourth": "C", "fourth_percent": 26, "packing": 94}, "nominal_atomic_percent": {"C": 26.0, "H": 20.0, "N": 27.0, "Si": 27.0}, "method": "One cell of this glass, which learned potentials quenched from the melt and DFT then relaxed. One cell's values scatter about the glass's. Springs hindered gas molecules from forming while it was hot, and where there is Si they also hinder any O from bonding to C or H. The density is an input. So fast a quench leaves far more dangling bonds than a real film has, and the composition may really crystallise or unmix. VASP then calculated the cells in r²SCAN+rVV10 at one k-point, without spin. A cell counts as relaxed if no force is over 0.15 eV/Å. A learned potential proposes how the ions follow a strain or a field, and directions in which it slides are pinned. That can leave one cell's modulus a fifth too high. The moduli are Voigt's averages, an upper bound. Neighbours are counted within 0.4 Å of the sum of their covalent radii but not across four-membered rings, and their means are over the atoms other than hydrogen. The mean bond length averages each kind of bond's median, and leaves out bonds to hydrogen. The formation energy is from the elements' crystals and molecules, whose runs had their own cutoff and k-meshes, with no correction. The electrons' responses are plain r²SCAN's. The spectrum is of independent electrons on a finer mesh, with the empty bands raised by HSE06's shift. The index is at 633 nm, from ε∞ in a finite field, with that spectrum's dispersion. A defect's absorption can pull a cell's index below √ε∞.", "check_against_measurements": {"summary": "Against measurements on deposited films, at their measured densities, this method's mean error, and its root-mean-square error in a change, were: Young's modulus 15% high and 31% (9 cases, and 4 with no value); index 31% high and 76% (10 cases, and 7 with no value); dielectric constant κ 4% low and 23% (13 cases, and 1 with no value). Over amorphous materials of all sorts, they were 1% high and 2% for 50 bond lengths, and 1% high and 13% for 53 coordination numbers. The index did no better than predicting no change. No formation energy or thermal conductivity was compared.", "properties": {"Young's modulus": {"bar": "missed, with an error in a change of 31%, against a bar of 22% and 143% for predicting no change", "least_change_taken_as_resolved": "37%"}, "dielectric constant κ": {"bar": "missed, with an error in a change of 23%, against a bar of 15% and 40% for predicting no change", "least_change_taken_as_resolved": "27%"}, "mean bond length": {"bar": "missed, with an error in a change of 2.7% among films, against a bar of 2% and 22% for predicting no change", "least_change_taken_as_resolved": "4%"}, "mean coordination number": {"bar": "missed, with an error in a change of 13% (15% among films), against a bar of 10% and 69% for predicting no change", "least_change_taken_as_resolved": "17%"}}, "failed": {"refractive index": "an error in a change of 76%, against a bar of 3.5% and 18% for predicting no change"}}, "atoms_in_the_cell": {"C": 30, "H": 23, "N": 31, "Si": 31}, "density_g_per_cm3": 2.617, "youngs_modulus_gpa": 209.866, "mean_coordination": 3.413, "mean_bond_length_angstrom": 1.716, "formation_energy_ev_per_atom": -0.394, "pressure_gpa": 1.502, "bulk_modulus_gpa": 146.935, "shear_modulus_gpa": 83.151, "hse06_gap_between_levels_at_gamma_ev": 0.37, "failures": ["It gave no response to a field. Its gap in r²SCAN is under 0.25 eV, which is too narrow for a finite field."], "structure_from_the_learned_potential": {"cubic_cell_side_angstrom": 10.232, "positions_angstrom": {"C": [[8.965, 4.592, 5.314], [4.402, 0.187, 6.058], [8.059, 1.958, 8.678], [4.556, 2.412, 10.188], [2.996, 0.722, 0.483], [8.761, 8.412, 4.629], [2.382, 0.481, 7.488], [7.987, 7.253, 4.004], [1.215, 3.441, 0.785], [9.502, 1.855, 6.707], [5.345, 3.592, 0.146], [8.926, 6.345, 3.282], [1.526, 2.867, 7.696], [9.292, 5.215, 3.922], [2.601, 8.769, 6.081], [4.852, 1.457, 6.365], [3.194, 9.975, 6.605], [9.847, 1.589, 0.783], [3.241, 8.497, 2.182], [8.114, 1.759, 7.284], [7.049, 3.289, 2.073], [3.881, 2.334, 6.899], [7.908, 9.078, 5.68], [9.975, 3.119, 0.484], [3.903, 1.647, 0.885], [9.257, 7.372, 7.68], [2.115, 10.098, 0.203], [6.519, 3.869, 0.8], [0.165, 2.648, 7.625], [2.59, 1.904, 7.357]], "H": [[7.007, 9.502, 5.234], [9.629, 8.33, 8.072], [4.273, 2.24, 9.154], [9.119, 9.115, 3.897], [1.967, 3.105, 5.64], [5.796, 0.764, 8.564], [9.351, 3.71, 1.151], [9.668, 7.992, 5.075], [1.056, 0.448, 5.171], [7.689, 6.637, 4.846], [9.938, 0.892, 6.402], [1.79, 2.552, 0.557], [9.957, 7.03, 6.909], [8.012, 3.755, 2.303], [6.211, 4.609, 4.355], [1.588, 4.191, 0.128], [8.438, 9.907, 6.148], [0.605, 1.246, 0.5], [10.043, 4.643, 3.393], [9.871, 4.844, 5.885], [7.066, 2.155, 9.075], [8.692, 8.433, 1.746], [4.963, 9.754, 5.418]], "N": [[3.588, 4.699, 8.37], [1.533, 3.927, 2.151], [7.516, 10.079, 0.097], [4.203, 3.88, 2.694], [2.503, 8.768, 4.731], [8.532, 6.28, 0.299], [2.57, 1.549, 3.442], [6.169, 6.012, 2.204], [2.657, 6.071, 3.637], [10.079, 2.207, 3.683], [4.889, 8.925, 9.863], [1.819, 3.773, 4.887], [6.64, 8.506, 8.202], [0.756, 7.487, 1.039], [2.031, 7.941, 8.795], [6.758, 6.39, 6.548], [3.079, 5.764, 0.631], [0.687, 9.88, 2.734], [6.263, 3.741, 6.879], [5.349, 1.205, 3.289], [6.136, 8.699, 2.117], [4.331, 7.29, 7.358], [7.474, 2.201, 4.728], [10.019, 9.921, 8.853], [8.086, 0.492, 2.749], [0.801, 5.558, 9.131], [8.484, 4.74, 8.263], [5.011, 7.441, 4.435], [1.864, 5.905, 6.615], [4.264, 5.109, 5.707], [5.677, 6.2, 9.646]], "Si": [[9.429, 6.984, 1.58], [8.969, 0.623, 9.7], [6.602, 2.165, 6.209], [5.826, 4.464, 2.951], [4.547, 4.034, 7.018], [6.257, 9.791, 9.217], [7.511, 9.571, 1.687], [1.408, 9.666, 8.768], [9.332, 6.064, 8.918], [2.599, 7.367, 7.27], [1.744, 6.703, 10.056], [7.629, 7.851, 7.015], [1.439, 2.867, 3.502], [9.279, 3.337, 8.92], [5.306, 7.606, 8.75], [2.622, 5.235, 5.163], [9.728, 0.971, 2.51], [5.135, 6.573, 5.969], [6.89, 1.738, 3.166], [7.575, 4.873, 6.747], [3.392, 7.632, 3.719], [2.902, 4.99, 2.242], [4.657, 8.836, 1.284], [4.071, 2.054, 2.72], [1.88, 4.73, 7.976], [6.296, 7.385, 3.246], [1.837, 0.074, 4.0], [9.083, 2.727, 5.013], [6.86, 5.715, 0.601], [1.593, 8.943, 1.599], [4.358, 5.08, 9.821]]}}, "structure_relaxed_by_dft": {"cubic_cell_side_angstrom": 10.232, "positions_angstrom": {"C": [[8.955, 4.605, 5.299], [4.45, 0.117, 6.119], [8.065, 1.967, 8.685], [4.635, 2.363, 10.186], [2.983, 0.727, 0.429], [8.78, 8.433, 4.638], [2.405, 0.482, 7.474], [7.999, 7.286, 4.005], [1.225, 3.434, 0.799], [9.492, 1.861, 6.714], [5.371, 3.592, 0.16], [8.936, 6.37, 3.291], [1.541, 2.867, 7.681], [9.306, 5.238, 3.927], [2.505, 8.776, 6.1], [4.866, 1.424, 6.373], [3.236, 9.93, 6.633], [9.86, 1.596, 0.773], [3.248, 8.516, 2.151], [8.112, 1.745, 7.289], [7.064, 3.292, 2.086], [3.903, 2.322, 6.866], [7.904, 9.087, 5.679], [9.982, 3.117, 0.488], [3.869, 1.674, 0.836], [9.26, 7.364, 7.667], [2.091, 10.105, 0.179], [6.544, 3.877, 0.804], [0.17, 2.64, 7.607], [2.596, 1.903, 7.34]], "H": [[6.987, 9.487, 5.233], [9.604, 8.34, 8.054], [4.517, 2.115, 9.131], [9.14, 9.126, 3.895], [1.79, 3.191, 5.7], [5.863, 0.771, 8.499], [9.35, 3.716, 1.146], [9.685, 8.015, 5.099], [0.966, 0.453, 5.176], [7.679, 6.656, 4.836], [9.891, 0.922, 6.302], [1.791, 2.529, 0.614], [9.97, 7.02, 6.904], [8.026, 3.752, 2.35], [6.219, 4.555, 4.381], [1.618, 4.152, 0.113], [8.407, 9.918, 6.178], [0.618, 1.218, 0.51], [10.056, 4.664, 3.396], [9.87, 4.8, 5.888], [7.092, 2.182, 9.119], [8.721, 8.465, 1.768], [5.009, 9.682, 5.476]], "N": [[3.603, 4.678, 8.383], [1.525, 3.949, 2.157], [7.522, 10.083, 0.091], [4.2, 3.875, 2.705], [2.453, 8.81, 4.676], [8.52, 6.303, 0.305], [2.52, 1.552, 3.432], [6.18, 6.009, 2.249], [2.673, 6.098, 3.641], [10.05, 2.218, 3.679], [4.903, 8.948, 9.839], [1.783, 3.806, 4.886], [6.666, 8.487, 8.207], [0.755, 7.497, 1.046], [2.038, 7.928, 8.807], [6.752, 6.391, 6.535], [3.081, 5.749, 0.644], [0.655, 9.894, 2.696], [6.27, 3.741, 6.863], [5.324, 1.186, 3.182], [6.141, 8.671, 2.09], [4.334, 7.258, 7.395], [7.444, 2.177, 4.721], [10.013, 9.875, 8.871], [8.072, 0.482, 2.742], [0.799, 5.546, 9.159], [8.487, 4.749, 8.249], [5.012, 7.465, 4.45], [1.86, 5.894, 6.636], [4.255, 5.121, 5.703], [5.674, 6.22, 9.692]], "Si": [[9.437, 6.985, 1.586], [8.978, 0.616, 9.692], [6.594, 2.143, 6.22], [5.832, 4.452, 2.973], [4.549, 4.028, 7.003], [6.278, 9.796, 9.188], [7.503, 9.558, 1.678], [1.4, 9.632, 8.707], [9.33, 6.073, 8.924], [2.594, 7.394, 7.241], [1.754, 6.705, 10.065], [7.637, 7.841, 7.004], [1.414, 2.884, 3.514], [9.293, 3.351, 8.91], [5.312, 7.603, 8.749], [2.608, 5.261, 5.17], [9.71, 0.977, 2.5], [5.117, 6.592, 5.982], [6.872, 1.725, 3.144], [7.575, 4.885, 6.733], [3.382, 7.696, 3.736], [2.906, 5.008, 2.262], [4.663, 8.807, 1.251], [4.019, 2.064, 2.718], [1.89, 4.728, 7.989], [6.291, 7.4, 3.268], [1.77, 0.06, 4.017], [9.044, 2.738, 4.999], [6.854, 5.728, 0.636], [1.595, 8.954, 1.592], [4.368, 5.072, 9.833]]}}, "run_times": ["melt and quenches on learned NEPs in LAMMPS, and an anneal on PET-MAD-S 1.6, 6 runs (114 to 115 atoms): 3,246 to 4,299 s each on 4 vCPUs (Intel Xeon).", "r²SCAN+rVV10 relaxation in VASP, 6 runs (114 to 115 atoms): 468 to 993 s each on 16 vCPUs (AMD EPYC, Intel Xeon).", "r²SCAN response to a field in VASP, with no result, 2 runs: 67 to 96 s each on 16 vCPUs (AMD EPYC).", "r²SCAN+rVV10 elastic constants in VASP, 6 runs (114 to 115 atoms): 611 to 1,138 s each on 16 vCPUs (AMD EPYC, Intel Xeon).", "HSE06 levels in VASP, 4 runs (115 atoms): 116 to 723 s each on 16 vCPUs (AMD EPYC, Intel Xeon).", "r²SCAN optical spectrum in VASP, 4 runs (115 atoms): 363 to 844 s each on 16 vCPUs (AMD EPYC, Intel Xeon).", "r²SCAN response to a field in VASP, 2 runs (115 atoms): 499 to 716 s each on 16 vCPUs (Intel Xeon).", "r²SCAN response to a field in VASP (again, by damped steps, as the Born charges had missed their sum rule) (115 atoms): 3,501 s on 16 vCPUs (AMD EPYC).", "r²SCAN+rVV10 force constants in VASP, 2 runs (115 atoms): 657 to 735 s each on 16 vCPUs (AMD EPYC)."]}